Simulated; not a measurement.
{"step": "Ta(NH)Br2* → TaNBr2* + H*", "face": "ε-TaN(10-11)", "about": "Part of a network of reactions for the thermal atomic layer deposition of TaN on itself. The slab was cut from the crystal at rev-vdW-DF2's lattice (a = 5.210, c = 2.913 Å), and is 9.2 Å thick, with its lowest 58% of atoms held and N outermost. In rev-vdW-DF2 it had the lowest surface energy of 12 endings with the film's own formula, of 4 low-index faces that aren't polar, each in its smallest cell. In rev-vdW-DF2's tests of this slab with Cl, CO and an adatom, a finer k-mesh than the energies' moved an energy of adsorption by up to 0.02 eV (0.7%), a wider cell (where the site was the same) by 0.006 eV (0.3%), and more held layers by 0.03 eV (1.1%), where the percentages are of those energies' mean size. Vibrations are taken on a rigid slab, so by the reduced mass the stretch of a bond to one of its N, other than H's, can be a quarter or more too low. The film is taken to be this form of the crystal, though it may grow in another, or be amorphous.", "method": "Plane-wave PAW DFT in our DFT code. rev-vdW-DF2 made the structures and vibrations, from starts that learned potentials proposed, and r²SCAN+rVV10, optB88-vdW and RPBE are single points on those structures. optB88-vdW is close kin to rev-vdW-DF2, so their agreement shows little, and RPBE has no dispersion, so it binds large fragments too weakly. A star marks what is adsorbed. Each fragment is alone in its cell on a clean face, where a film that grows is crowded and rough. Energies are electronic, with no zero-point energy unless they say so. The slab is Ta48N48, with its lowest 56 atoms held, in a cell of 1.12 nm² by 27.5 Å, with a dipole correction. Its k-mesh is 2×2 shifted for structures and 3×3 shifted for energies, which are extrapolated from a Gaussian smearing of 0.2 eV. Each energy had a search for lower electronic states. rev-vdW-DF2's also tested for a magnet, and the other methods have spin only where it found one. Wavenumbers are with the slab held still, so by the reduced mass the stretch of a bond to one of its atoms is too low, by up to about half where that atom is much the lighter. Reactants and products are each at their lowest found, and apart, from runs that aren't among those timed here. Atoms count as bonded within 1.22 times the sum of their covalent radii plus 0.1 Å, and hollows of different stacking aren't told apart.", "search": "The learned potential PET-MAD began 18 scans and 40 guesses with the bonds half made, and refined the lowest, which it also tried at 24 other places. Another learned potential climbed from 32 copies of the lowest tops. DFT tried 4 of the lowest paths, and a lower one may exist. Moves between sites and conformers are taken to be faster than the step. One calculator jumped between all these structures, which is the likely cause of any warning on its trajectory's energy.", "known_errors": ["Against 15 barriers of small molecules on Ru, Rh, Ir and NiAl, derived from measurements (three are those of functionals that match molecular beams, one of them RPBE), the mean absolute error was 0.41 eV (46% of the mean size) in rev-vdW-DF2, 0.50 (55%) in r²SCAN+rVV10, 0.35 (39%) in optB88-vdW and 0.16 (18%) in RPBE. On average rev-vdW-DF2 put the 7 from the gas 0.56 eV (77%) too low, the 5 splittings on the surface 0.29 eV (31%) too low and the 3 recombinations 0.28 eV (22%) too high. In rev-vdW-DF2, 29 differences between them of over 0.2 eV (0.87 on average) were 58% off, and 86% had the right sign. So rev-vdW-DF2 missed our pass mark (0.2 eV and 25%, with differences under 50% off and 85% right in sign). RPBE met it. Trends between faces are barely tested. No measured case had a halogen, a precursor or a large ligand, or was on Mo or a silicide.", "In all 26 whole reactions that were checked against tabulated enthalpies (of metal halides, carbonyls and RuO₄), all four methods put the way from the gaseous precursor to the film too far uphill, by a mean 1.6 to 1.9 eV a molecule (47% to 57% of the mean size). Their spread doesn't show this error, and how it's shared among the steps is unknown.", "A random 162 steps were searched again on PET-MAD alone, about three times as hard and from another seed. In rev-vdW-DF2 its top was over 0.1 eV lower (about 14% of a typical barrier) in 24, and that much higher in 11. Only 10 of the lower ones were converged saddles that lead to the products, and those were at most 0.5 eV lower.", "As a test of the program alone, VASP made r²SCAN+rVV10 single points on the same structures for 1099 steps of smaller fragments without spin. Its barriers differed from our DFT code's by a mean 0.004 eV (0.6% of their mean size), and by at most 0.03."], "outcome": "The top is a saddle that was converged on DFT's forces, with a negative curvature along its mode. DFT relaxations from its two sides gave the structures before and after it. Those could stop at 0.05 eV/Å, so either may be a shelf and no true minimum.", "top_above_the_reactants_eV": {"rev-vdW-DF2": 1.01, "r²SCAN+rVV10": 1.06, "optB88-vdW": 1.07, "RPBE": 1.04, "range": "0.06 eV, 6% of their mean size (0.06 eV without RPBE)"}, "reaction_energy_eV": {"rev-vdW-DF2": -0.69, "r²SCAN+rVV10": -0.74, "optB88-vdW": -0.72, "RPBE": -0.64, "range": "0.10 eV, 14% of their mean size (0.05 eV without RPBE)", "signs": "agree"}, "rates": {"about": "By transition-state theory, at kT/h over the highest in free energy of the top and the two sides, with no tunnelling, diffusion or count of equivalent paths. Where two fragments meet, a constant is per site, and is to be multiplied by both coverages. The adsorbate's atoms vibrate harmonically on a rigid slab, with imaginary modes and those under 50 cm⁻¹ raised to that, which understates the entropy of what is loosely bound.", "°C": [200, 300, 400], "forward": {"rev-vdW-DF2_zero_point_change_to_the_top_eV": -0.13, "rev-vdW-DF2_prefactor_over_the_top_at_300_°C_per_s": "7.0e+12", "log10_rate_constant_per_s": {"rev-vdW-DF2": [3.5, 5.2, 6.4], "r²SCAN+rVV10": [2.9, 4.7, 5.9], "optB88-vdW": [2.9, 4.7, 5.9], "RPBE": [3.2, 4.9, 6.1], "range": [0.6, 0.5, 0.5], "range_without_RPBE": [0.6, 0.5, 0.5]}}, "backward": {"rev-vdW-DF2_zero_point_change_to_the_top_eV": -0.05, "rev-vdW-DF2_prefactor_over_the_top_at_300_°C_per_s": "9.7e+12", "log10_rate_constant_per_s": {"rev-vdW-DF2": [-4.6, -1.5, 0.7], "r²SCAN+rVV10": [-5.7, -2.4, -0.1], "optB88-vdW": [-5.5, -2.2, 0.1], "RPBE": [-4.4, -1.3, 0.8], "range": [1.3, 1.1, 0.9], "range_without_RPBE": [1.1, 0.9, 0.8]}}}, "in_rev-vdW-DF2": {"apart": {"Ta(NH)Br2*": "Ta to 1 N and 4 Ta; Br to 1 Ta; N to 2 Ta", "TaNBr2*": "Ta to 1 N and 4 Ta; Br to 1 Ta; N to 2 Ta", "H*": "H to 2 Ta"}, "along_the_path": {"before": {"eV_against_the_top_on_the_structures_mesh": -1.01, "parting_N4–H5_Å": 1.03, "bonded": "Ta to 1 N and 4 Ta; Br to 1 Ta; N to 2 Ta"}, "top": {"eV_against_the_top_on_the_structures_mesh": 0.0, "parting_N4–H5_Å": 1.36, "bonded": "Ta to 1 N and 4 Ta; Br to 1 Ta; N to 2 Ta; H to 1 Ta"}, "after": {"eV_against_the_top_on_the_structures_mesh": -0.92, "parting_N4–H5_Å": 2.62, "bonded": "Ta to 1 N and 4 Ta; Br to 1 Ta; N to 2 Ta; H to 1 N"}}, "at_the_top": {"bonds_to_the_slab_Å": {"Ta1–N(s)": [2.26], "Ta1–Ta(s)": [2.77, 3.03, 3.17, 3.2], "Br2–Ta(s)": [2.7], "N4–Ta(s)": [2.18, 2.29], "H5–Ta(s)": [2.13]}, "own_bonds_Å": {"Ta1–Br2": 2.6, "Ta1–Br3": 2.46, "Ta1–N4": 1.95}, "bader_charge_e": -0.56, "bader_charges_e": {"Ta1": 1.54, "Br2": -0.55, "Br3": -0.53, "N4": -1.48, "H5": 0.45}, "work_function_eV": {"clean": 4.28, "with_it": 4.48}, "d_band_centre_of_the_bonded_atoms_when_clean_eV": 0.9, "largest_move_of_a_slab_atom_Å": 0.21, "wavenumbers_cm-1": "1625i 38 43 59 75 107 129 140 194 243 358 434 678 1055 1373", "structure_Å": "Ta1 0.00 0.00 1.28; Br2 -1.08 -2.22 2.09; Br3 1.78 1.00 2.66; N4 -1.42 1.27 0.87; H5 -2.77 1.42 0.79; Ta(s) 1.02 0.15 -1.29; Ta(s) -2.39 0.10 -0.85; Ta(s) -0.34 2.62 -0.46; Ta(s) -0.33 -2.43 -0.50; N(s) 1.36 -1.38 0.12"}}, "run_times": ["a search for a fragment's poses with the learned potential PET-MAD (101 atoms): 458 s on 16 vCPUs (AMD EPYC).", "a search for a step's saddles with the learned potential PET-MAD (101 atoms): 1,052 s on 16 vCPUs (Intel Xeon).", "rev-vdW-DF2 search for a saddle and its ends in our DFT code, with the learned potential PET-MAD choosing the steps, 2 runs (101 atoms): 801 to 1,199 s each on 16 vCPUs (AMD EPYC, Intel Xeon).", "rev-vdW-DF2 relaxation of a slab in our DFT code (96 atoms): 72 s on 16 vCPUs (AMD EPYC).", "rev-vdW-DF2 single point on a slab in our DFT code, with a search for lower electronic states, 3 runs (96 to 101 atoms): 88 to 674 s each on 16 vCPUs (AMD EPYC, Intel Xeon).", "r²SCAN+rVV10 single point on a slab in our DFT code, with a search for lower electronic states, 2 runs (96 to 101 atoms): 280 to 347 s each on 16 vCPUs (AMD EPYC).", "optB88-vdW single point on a slab in our DFT code, with a search for lower electronic states, 2 runs (96 to 101 atoms): 127 to 187 s each on 16 vCPUs (Intel Xeon).", "RPBE single point on a slab in our DFT code, with a search for lower electronic states, 2 runs (96 to 101 atoms): 92 to 103 s each on 16 vCPUs (AMD EPYC, Intel Xeon).", "searches for saddles and their ends with a learned potential, and not DFT (101 atoms): 16 s on one shared H100.", "rev-vdW-DF2 force constants of an adsorbate by finite differences in our DFT code (101 atoms): 1,385 s on 16 vCPUs (Intel Xeon)."]}